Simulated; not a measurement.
{"material": "amorphous Si₀.₆Hf₀.₄O₂ on SiGe", "family": "amorphous oxides melted in DFT on cubic channels", "design": {"channel": "SiGe", "host": "Si", "guest": "Hf", "share": 0.4, "nitrogen": 0}, "what": "one periodic stack of amorphous Si₀.₆Hf₀.₄O₂ and SiGe(001), with two interfaces", "formula": "Hf17Ge44O100Si69", "method": "A stack is periodic, with two abrupt interfaces on SiGe(001), and has no native oxide, interlayer, hydrogen or fixed charge. The insulator has just enough extra anions to take the electrons of the faces' cut bonds. The channel is an unstrained, ordered cell of eight atoms, and not a random alloy. The insulator was first melted and quenched between the faces by the learned potential PET-MAD. It was melted again by Langevin dynamics in r²SCAN (420 eV, Γ point, steps of 3 fs, every mass set to 25 u), for 3.6 ps at 4500 K, and cooled over 8.1 ps. The channel was held as the potential had left it, and its outer three planes were freed below 1100 K. Then r²SCAN relaxed it for up to about eight steps at one k-point, with the channel's inner planes held, and lined up the two sides by the potentials at their atoms. The insulator's edges are medians over 6 cells of the glass alone, which PET-MAD quenched and r²SCAN relaxed. They are from PBE0 with 1/ε∞ of exact exchange, in one snapshot of PET-MAD's zero-point and 300 K vibrations. The channel's edges are HSE06's at r²SCAN's lattice, with the valence edge raised as spin–orbit coupling raises r²SCAN's. The code is our DFT code, but for the channel's lattice and spin–orbit shift and the glass's ε∞, which are VASP's.", "check_against_measurements": {"summary": "This method failed its check, on eight pairs whose measured values were already known, all by internal photoemission in one group. The insulator's conduction edge over the channel's valence edge was 0.46 eV off about its mean miss (root mean square), where 0.35 was asked. The same stacks gave about 0.6 without the DFT melt, and one value for every pair would give 0.22. The edge lay 0.4 eV too low on silicon, on average, with ZrO₂'s 0.9 eV too low, and 0.4 eV too high on Ge and GaAs. Barriers for holes weren't scored. The channel's gap, which the barrier for electrons subtracts, is unchecked, as are the density, the permittivity and the bonds.", "properties": {}}, "caveats": ["The channel's faces keep much of the shape that the potential gave them. In trials, about three quarters of silicon's bonds to the insulator outlasted the DFT melt, and a third of Ge's and GaAs's. A silica-rich glass may melt only in part, as half or more of a silica layer's bonds outlasted it too.", "A stack has a gap if r²SCAN gives it over 0.3 eV at its one k-point. The others are averaged in, and the mean is unsound if they are the majority.", "By our own rule, a cell is partly crystallised if its cations' strongest Bragg peak is over half a perfect crystal's. Glassy ones have 0.15 to 0.4 of it, and some lie between.", "The hybrid's gaps of these glasses can miss those of real films by about 2 eV either way. Silica's is 9.9 eV against a measured 8.9 (Afanas'ev and Stesmans, 2000)."], "this_stack": {"electron_barrier_ev": 3.199, "hole_barrier_ev": 3.901, "r2scan_gap_at_one_k_point_ev": 0.05}, "mean_of_all_stacks": {"electron_barrier_ev": 2.784, "hole_barrier_ev": 4.316, "percent_with_a_gap": 50.0}, "partly_crystallised": false, "strongest_bragg_peak_of_the_cations": 0.197, "mean_atom_of_the_channel_faces": {"bonds_to_insulator_anions": 2.062, "bonds_to_insulator_cations": 0.062, "bonds_along_the_face": 0.0, "share_with_under_four_bonds": 0.062}, "largest_force_left_ev_angstrom": 0.146, "without_the_dft_melt": {"electron_barrier_ev": 2.259, "hole_barrier_ev": 4.84}, "share_of_face_bonds_that_outlasted_the_dft_melt": 0.9, "share_of_insulator_bonds_that_outlasted_it": 0.32, "oxygen_oxygen_bonds": 0, "structure_from_learned_potential": {"lattice_angstrom": [[11.106, 0.0, 0.0], [0.0, 11.106, 0.0], [0.0, 0.0, 32.95]], "sites_fractional": [["Si", 0.0211, 0.013, 0.4246], ["Ge", 0.2449, 0.2124, 0.4266], ["Si", 0.0694, 0.5301, 0.4321], ["Ge", 0.253, 0.7502, 0.4087], ["Si", 0.471, 0.9393, 0.4292], ["Ge", 0.7102, 0.2174, 0.4119], ["Si", 0.5327, 0.5358, 0.4214], ["Ge", 0.7479, 0.7357, 0.4128], ["Si", 0.1364, 0.3737, 0.386], ["Ge", 0.3933, 0.105, 0.3854], ["Si", 0.1146, 0.8807, 0.3766], ["Ge", 0.3898, 0.6194, 0.375], ["Si", 0.6172, 0.3836, 0.3787], ["Ge", 0.8837, 0.1205, 0.3809], ["Si", 0.6156, 0.8739, 0.3791], ["Ge", 0.903, 0.6115, 0.3833], ["Si", 0.0068, 0.2553, 0.3402], ["Ge", 0.2503, 0.0049, 0.3379], ["Si", 0.0014, 0.7474, 0.337], ["Ge", 0.249, 0.4953, 0.338], ["Si", 0.499, 0.2462, 0.3393], ["Ge", 0.7455, 0.0002, 0.3382], ["Si", 0.5056, 0.751, 0.3348], ["Ge", 0.7555, 0.5016, 0.3388], ["Si", 0.1223, 0.125, 0.2949], ["Ge", 0.3778, 0.375, 0.2949], ["Si", 0.1223, 0.625, 0.2949], ["Ge", 0.3778, 0.875, 0.2949], ["Si", 0.6223, 0.125, 0.2949], ["Ge", 0.8778, 0.375, 0.2949], ["Si", 0.6223, 0.625, 0.2949], ["Ge", 0.8778, 0.875, 0.2949], ["Si", 0.0027, 0.0, 0.2528], ["Ge", 0.2472, 0.25, 0.2528], ["Si", 0.0027, 0.5, 0.2528], ["Ge", 0.2472, 0.75, 0.2528], ["Si", 0.5027, 0.0, 0.2528], ["Ge", 0.7472, 0.25, 0.2528], ["Si", 0.5027, 0.5, 0.2528], ["Ge", 0.7472, 0.75, 0.2528], ["Si", 0.1223, 0.375, 0.2107], ["Ge", 0.3778, 0.125, 0.2107], ["Si", 0.1223, 0.875, 0.2107], ["Ge", 0.3778, 0.625, 0.2107], ["Si", 0.6223, 0.375, 0.2107], ["Ge", 0.8778, 0.125, 0.2107], ["Si", 0.6223, 0.875, 0.2107], ["Ge", 0.8778, 0.625, 0.2107], ["Si", 0.0027, 0.25, 0.1685], ["Ge", 0.2472, 0.0, 0.1685], ["Si", 0.0027, 0.75, 0.1685], ["Ge", 0.2472, 0.5, 0.1685], ["Si", 0.5027, 0.25, 0.1685], ["Ge", 0.7472, 0.0, 0.1685], ["Si", 0.5027, 0.75, 0.1685], ["Ge", 0.7472, 0.5, 0.1685], ["Si", 0.1223, 0.125, 0.1264], ["Ge", 0.3778, 0.375, 0.1264], ["Si", 0.1223, 0.625, 0.1264], ["Ge", 0.3778, 0.875, 0.1264], ["Si", 0.6223, 0.125, 0.1264], ["Ge", 0.8778, 0.375, 0.1264], ["Si", 0.6223, 0.625, 0.1264], ["Ge", 0.8778, 0.875, 0.1264], ["Si", 0.9955, 0.0061, 0.0858], ["Ge", 0.244, 0.2584, 0.0834], ["Si", 0.9965, 0.5039, 0.0841], ["Ge", 0.2482, 0.752, 0.0847], ["Si", 0.4928, 0.0099, 0.0837], ["Ge", 0.747, 0.2567, 0.0834], ["Si", 0.4998, 0.5049, 0.0837], ["Ge", 0.7453, 0.7532, 0.0841], ["Si", 0.1168, 0.3825, 0.0413], ["Ge", 0.3766, 0.1453, 0.0392], ["Si", 0.112, 0.8762, 0.0473], ["Ge", 0.3812, 0.6352, 0.0407], ["Si", 0.6534, 0.4158, 0.0449], ["Ge", 0.8832, 0.136, 0.0419], ["Si", 0.6162, 0.8832, 0.045], ["Ge", 0.8607, 0.6152, 0.0413], ["Si", 0.0195, 0.2424, 0.9981], ["Ge", 0.2136, 0.0272, 0.0078], ["Si", 0.0116, 0.735, 0.0058], ["Ge", 0.2248, 0.5327, 0.0006], ["Si", 0.5056, 0.1879, 0.9798], ["Ge", 0.7227, 0.0336, 0.0062], ["Si", 0.5223, 0.7471, 0.0002], ["Ge", 0.7264, 0.5203, 0.9829], ["O", 0.6667, 0.3808, 0.8566], ["O", 0.3585, 0.0967, 0.639], ["O", 0.675, 0.4718, 0.7714], ["O", 0.8948, 0.8241, 0.5297], ["O", 0.6516, 0.7014, 0.7591], ["O", 0.7456, 0.9865, 0.4987], ["Hf", 0.3428, 0.6702, 0.6605], ["Hf", 0.493, 0.1191, 0.5914], ["Si", 0.9356, 0.2223, 0.7214], ["O", 0.6705, 0.5895, 0.8833], ["O", 0.1642, 0.7429, 0.8338], ["O", 0.4104, 0.505, 0.6556], ["O", 0.3504, 0.2157, 0.705], ["Si", 0.6645, 0.2346, 0.7066], ["O", 0.0257, 0.9231, 0.8143], ["O", 0.0432, 0.268, 0.8851], ["O", 0.2993, 0.2131, 0.4766], ["Hf", 0.1741, 0.3256, 0.8507], ["O", 0.2607, 0.9526, 0.9626], ["Hf", 0.8161, 0.5986, 0.7624], ["O", 0.4005, 0.9453, 0.8973], ["O", 0.9611, 0.7042, 0.7885], ["Hf", 0.6767, 0.2902, 0.7972], ["O", 0.7036, 0.8161, 0.6104], ["O", 0.4578, 0.8193, 0.963], ["Si", 0.4892, 0.8759, 0.8673], ["O", 0.4579, 0.8991, 0.8182], ["O", 0.8659, 0.4315, 0.8978], ["O", 0.2001, 0.5073, 0.8725], ["O", 0.4695, 0.6765, 0.718], ["O", 0.0433, 0.4432, 0.6254], ["O", 0.4961, 0.2831, 0.8185], ["O", 0.2876, 0.8464, 0.7642], ["O", 0.7313, 0.9853, 0.9558], ["O", 0.6085, 0.1076, 0.6945], ["O", 0.9449, 0.882, 0.6639], ["Hf", 0.4419, 0.0464, 0.6925], ["O", 0.9215, 0.4609, 0.7551], ["Hf", 0.7763, 0.7264, 0.5593], ["O", 0.122, 0.9077, 0.8888], ["O", 0.3885, 0.3678, 0.5262], ["O", 0.6582, 0.1848, 0.6006], ["Si", 0.7781, 0.4259, 0.5463], ["O", 0.1607, 0.6429, 0.4379], ["Si", 0.144, 0.8866, 0.8411], ["O", 0.479, 0.5026, 0.4649], ["Si", 0.2908, 0.2592, 0.5234], ["O", 0.501, 0.2925, 0.9464], ["O", 0.3814, 0.4394, 0.7575], ["O", 0.9171, 0.392, 0.5356], ["Si", 0.1524, 0.5106, 0.6014], ["O", 0.7372, 0.5641, 0.5355], ["O", 0.5246, 0.9395, 0.4741], ["O", 0.8491, 0.311, 0.8148], ["O", 0.9654, 0.965, 0.4669], ["O", 0.3226, 0.3274, 0.8893], ["Si", 0.0036, 0.3107, 0.6421], ["O", 0.8871, 0.2468, 0.6217], ["O", 0.9268, 0.896, 0.7415], ["Hf", 0.6434, 0.9449, 0.7983], ["Hf", 0.5302, 0.4634, 0.521], ["O", 0.247, 0.2472, 0.8048], ["Hf", 0.0414, 0.6131, 0.8391], ["O", 0.4761, 0.0554, 0.961], ["O", 0.8757, 0.667, 0.6072], ["O", 0.637, 0.1741, 0.0011], ["Hf", 0.7302, 0.0481, 0.9009], ["O", 0.7945, 0.8611, 0.8026], ["O", 0.2102, 0.6288, 0.6215], ["Si", 0.9226, 0.2999, 0.9109], ["Si", 0.9952, 0.9526, 0.7026], ["O", 0.2168, 0.7079, 0.7029], ["Si", 0.0567, 0.4228, 0.5235], ["Hf", 0.2929, 0.2549, 0.6483], ["Si", 0.9578, 0.3618, 0.7879], ["O", 0.3909, 0.0637, 0.7623], ["O", 0.0112, 0.2464, 0.7628], ["O", 0.5008, 0.5905, 0.8221], ["Hf", 0.3855, 0.2644, 0.7676], ["O", 0.6434, 0.7978, 0.6796], ["O", 0.1492, 0.3097, 0.5277], ["Si", 0.3069, 0.4707, 0.9047], ["O", 0.4544, 0.3037, 0.6182], ["Hf", 0.5157, 0.2972, 0.8831], ["Si", 0.7438, 0.2835, 0.6206], ["Si", 0.2443, 0.8417, 0.7172], ["Si", 0.5312, 0.6076, 0.8693], ["Si", 0.8548, 0.8933, 0.4887], ["O", 0.7479, 0.4071, 0.5942], ["O", 0.9629, 0.3112, 0.959], ["O", 0.1221, 0.2267, 0.64], ["O", 0.8616, 0.9415, 0.8842], ["Si", 0.5793, 0.7743, 0.7239], ["O", 0.2476, 0.9806, 0.8262], ["O", 0.6015, 0.1216, 0.4267], ["O", 0.0471, 0.4727, 0.4767], ["O", 0.8105, 0.7887, 0.4581], ["O", 0.8225, 0.1978, 0.9071], ["O", 0.6431, 0.6257, 0.431], ["O", 0.5796, 0.142, 0.8853], ["O", 0.8351, 0.6502, 0.7057], ["O", 0.0603, 0.4297, 0.8165], ["Hf", 0.8312, 0.7488, 0.656], ["O", 0.6721, 0.3555, 0.521], ["O", 0.2729, 0.4887, 0.9509], ["O", 0.9743, 0.6814, 0.8875], ["O", 0.6333, 0.8025, 0.5309], ["O", 0.5347, 0.9765, 0.6356], ["O", 0.9688, 0.3261, 0.6895], ["O", 0.5606, 0.9076, 0.7428], ["O", 0.4686, 0.7493, 0.6271], ["O", 0.8442, 0.5548, 0.8303], ["O", 0.7905, 0.2286, 0.7338], ["O", 0.1388, 0.9397, 0.7099], ["O", 0.55, 0.0199, 0.5473], ["Si", 0.4182, 0.4444, 0.6107], ["O", 0.4886, 0.5209, 0.5775], ["O", 0.9538, 0.818, 0.9708], ["Hf", 0.5139, 0.551, 0.7649], ["O", 0.1127, 0.1364, 0.985], ["O", 0.6963, 0.3146, 0.6671], ["Si", 0.7683, 0.4882, 0.8661], ["O", 0.1191, 0.1143, 0.4349], ["O", 0.1137, 0.6439, 0.9873], ["O", 0.2686, 0.4125, 0.6041], ["O", 0.6157, 0.6478, 0.9846], ["O", 0.3368, 0.1672, 0.5582], ["O", 0.4819, 0.7383, 0.8812], ["Si", 0.343, 0.9546, 0.7906], ["Hf", 0.9736, 0.8414, 0.9116], ["O", 0.3603, 0.8829, 0.6898], ["O", 0.9638, 0.0938, 0.7016], ["O", 0.4476, 0.5107, 0.895], ["Si", 0.9309, 0.85, 0.7874], ["O", 0.5734, 0.282, 0.7425], ["O", 0.6273, 0.9195, 0.863], ["Si", 0.5778, 0.8394, 0.634], ["Si", 0.3959, 0.9426, 0.9464], ["Si", 0.6122, 0.9367, 0.5135], ["O", 0.3543, 0.8491, 0.4354], ["O", 0.6821, 0.1095, 0.8011], ["O", 0.1096, 0.5252, 0.5544]]}, "structure_after_r2scan_melt": {"lattice_angstrom": [[11.106, 0.0, 0.0], [0.0, 11.106, 0.0], [0.0, 0.0, 32.95]], "sites_fractional": [["Si", 0.0287, 0.0038, 0.4175], ["Ge", 0.2231, 0.2256, 0.4258], ["Si", 0.0752, 0.5347, 0.4406], ["Ge", 0.26, 0.7475, 0.4135], ["Si", 0.4791, 0.9494, 0.4211], ["Ge", 0.7435, 0.2193, 0.4162], ["Si", 0.5561, 0.5027, 0.4265], ["Ge", 0.7462, 0.7292, 0.415], ["Si", 0.1188, 0.3867, 0.3852], ["Ge", 0.3799, 0.1175, 0.3845], ["Si", 0.1313, 0.8737, 0.3737], ["Ge", 0.3966, 0.6022, 0.3833], ["Si", 0.6261, 0.3633, 0.378], ["Ge", 0.8895, 0.1156, 0.3773], ["Si", 0.6206, 0.8624, 0.376], ["Ge", 0.8962, 0.6126, 0.3777], ["Si", 0.0059, 0.2561, 0.3387], ["Ge", 0.2532, 0.0054, 0.3367], ["Si", 0.0019, 0.7512, 0.3353], ["Ge", 0.2481, 0.4989, 0.3404], ["Si", 0.4966, 0.2446, 0.3376], ["Ge", 0.7457, 0.9974, 0.3375], ["Si", 0.4997, 0.7406, 0.3357], ["Ge", 0.7511, 0.4964, 0.3378], ["Si", 0.1223, 0.125, 0.2949], ["Ge", 0.3778, 0.375, 0.2949], ["Si", 0.1223, 0.625, 0.2949], ["Ge", 0.3778, 0.875, 0.2949], ["Si", 0.6223, 0.125, 0.2949], ["Ge", 0.8778, 0.375, 0.2949], ["Si", 0.6223, 0.625, 0.2949], ["Ge", 0.8778, 0.875, 0.2949], ["Si", 0.0027, 0.0, 0.2528], ["Ge", 0.2472, 0.25, 0.2528], ["Si", 0.0027, 0.5, 0.2528], ["Ge", 0.2472, 0.75, 0.2528], ["Si", 0.5027, 0.0, 0.2528], ["Ge", 0.7472, 0.25, 0.2528], ["Si", 0.5027, 0.5, 0.2528], ["Ge", 0.7472, 0.75, 0.2528], ["Si", 0.1223, 0.375, 0.2107], ["Ge", 0.3778, 0.125, 0.2107], ["Si", 0.1223, 0.875, 0.2107], ["Ge", 0.3778, 0.625, 0.2107], ["Si", 0.6223, 0.375, 0.2107], ["Ge", 0.8778, 0.125, 0.2107], ["Si", 0.6223, 0.875, 0.2107], ["Ge", 0.8778, 0.625, 0.2107], ["Si", 0.0027, 0.25, 0.1685], ["Ge", 0.2472, 0.0, 0.1685], ["Si", 0.0027, 0.75, 0.1685], ["Ge", 0.2472, 0.5, 0.1685], ["Si", 0.5027, 0.25, 0.1685], ["Ge", 0.7472, 0.0, 0.1685], ["Si", 0.5027, 0.75, 0.1685], ["Ge", 0.7472, 0.5, 0.1685], ["Si", 0.1223, 0.125, 0.1264], ["Ge", 0.3778, 0.375, 0.1264], ["Si", 0.1223, 0.625, 0.1264], ["Ge", 0.3778, 0.875, 0.1264], ["Si", 0.6223, 0.125, 0.1264], ["Ge", 0.8778, 0.375, 0.1264], ["Si", 0.6223, 0.625, 0.1264], ["Ge", 0.8778, 0.875, 0.1264], ["Si", 0.9986, 0.0008, 0.0858], ["Ge", 0.2452, 0.2519, 0.083], ["Si", 0.9963, 0.4991, 0.0861], ["Ge", 0.2458, 0.7531, 0.0832], ["Si", 0.4961, 0.0046, 0.0824], ["Ge", 0.7444, 0.2589, 0.0828], ["Si", 0.5081, 0.5034, 0.0823], ["Ge", 0.7422, 0.7563, 0.085], ["Si", 0.1064, 0.3731, 0.0434], ["Ge", 0.3651, 0.1229, 0.0376], ["Si", 0.105, 0.8693, 0.0422], ["Ge", 0.3766, 0.6303, 0.0411], ["Si", 0.6727, 0.4295, 0.0419], ["Ge", 0.8801, 0.1306, 0.0443], ["Si", 0.6219, 0.8823, 0.0416], ["Ge", 0.8464, 0.6026, 0.047], ["Si", 0.009, 0.2354, 0.9984], ["Ge", 0.2082, 0.0161, 0.9984], ["Si", 0.9948, 0.7156, 0.007], ["Ge", 0.2211, 0.516, 0.0058], ["Si", 0.4921, 0.1728, 0.9804], ["Ge", 0.7284, 0.0423, 0.0026], ["Si", 0.504, 0.7506, 0.9997], ["Ge", 0.7156, 0.5572, 0.9678], ["O", 0.1316, 0.4031, 0.8176], ["O", 0.665, 0.2932, 0.798], ["O", 0.8132, 0.4229, 0.7252], ["O", 0.9101, 0.8415, 0.529], ["O", 0.9675, 0.5659, 0.6867], ["O", 0.76, 0.8653, 0.6677], ["Hf", 0.2396, 0.8088, 0.5998], ["Hf", 0.4132, 0.9205, 0.5107], ["Si", 0.7656, 0.7684, 0.7616], ["O", 0.6886, 0.5792, 0.9099], ["O", 0.1866, 0.7466, 0.9154], ["O", 0.454, 0.1809, 0.6358], ["O", 0.4304, 0.9223, 0.6109], ["Si", 0.5621, 0.6165, 0.7362], ["O", 0.2663, 0.0577, 0.762], ["O", 0.3932, 0.1487, 0.8224], ["O", 0.228, 0.2609, 0.4818], ["Hf", 0.5176, 0.2673, 0.8322], ["O", 0.262, 0.98, 0.9489], ["Hf", 0.8387, 0.4212, 0.6644], ["O", 0.781, 0.0837, 0.7638], ["O", 0.0865, 0.4126, 0.7381], ["Hf", 0.6482, 0.0259, 0.7327], ["O", 0.7612, 0.6117, 0.6528], ["O", 0.4311, 0.8311, 0.9674], ["Si", 0.4297, 0.8224, 0.8478], ["O", 0.6623, 0.8569, 0.7456], ["O", 0.2841, 0.3564, 0.8793], ["O", 0.0376, 0.3486, 0.8857], ["O", 0.3387, 0.4765, 0.7169], ["O", 0.0613, 0.8027, 0.6728], ["O", 0.9431, 0.2883, 0.958], ["O", 0.5683, 0.4643, 0.741], ["O", 0.7746, 0.0517, 0.952], ["O", 0.2047, 0.9714, 0.6204], ["O", 0.8774, 0.7553, 0.7308], ["Hf", 0.8942, 0.7405, 0.6725], ["O", 0.9442, 0.2822, 0.6692], ["Hf", 0.6184, 0.2132, 0.6258], ["O", 0.4993, 0.071, 0.7564], ["O", 0.2205, 0.1514, 0.5522], ["O", 0.5233, 0.6669, 0.6929], ["Si", 0.8819, 0.4029, 0.481], ["O", 0.1292, 0.6693, 0.4324], ["Si", 0.3871, 0.0443, 0.7885], ["O", 0.5339, 0.4448, 0.4703], ["Si", 0.3296, 0.166, 0.5171], ["O", 0.4663, 0.3002, 0.9592], ["O", 0.7268, 0.5226, 0.8367], ["O", 0.9991, 0.3211, 0.4927], ["Si", 0.1351, 0.2453, 0.5789], ["O", 0.7921, 0.3385, 0.4499], ["O", 0.5642, 0.9879, 0.4603], ["O", 0.0418, 0.1048, 0.7808], ["O", 0.9803, 0.929, 0.4564], ["O", 0.3832, 0.5935, 0.9082], ["Si", 0.8318, 0.504, 0.5631], ["O", 0.7979, 0.425, 0.5211], ["O", 0.2894, 0.812, 0.7039], ["Hf", 0.7323, 0.7339, 0.8599], ["Hf", 0.5743, 0.3367, 0.5194], ["O", 0.4066, 0.915, 0.8099], ["Hf", 0.0197, 0.6732, 0.919], ["O", 0.4852, 0.0581, 0.9495], ["O", 0.9389, 0.5248, 0.4607], ["O", 0.6184, 0.1642, 0.0042], ["Hf", 0.8891, 0.1579, 0.8027], ["O", 0.1502, 0.6541, 0.7259], ["O", 0.6177, 0.3071, 0.5755], ["Si", 0.1553, 0.4122, 0.8657], ["Si", 0.7581, 0.9908, 0.6456], ["O", 0.3017, 0.6726, 0.633], ["Si", 0.1362, 0.3628, 0.5025], ["Hf", 0.031, 0.147, 0.6491], ["Si", 0.1285, 0.0407, 0.7472], ["O", 0.3162, 0.7291, 0.8478], ["O", 0.1003, 0.8942, 0.7462], ["O", 0.9022, 0.7073, 0.8794], ["Hf", 0.3348, 0.088, 0.6057], ["O", 0.9794, 0.5594, 0.7754], ["O", 0.4083, 0.2871, 0.5247], ["Si", 0.0289, 0.4187, 0.7843], ["O", 0.6648, 0.9972, 0.606], ["Hf", 0.3914, 0.4216, 0.9201], ["Si", 0.9486, 0.7405, 0.5622], ["Si", 0.4171, 0.4683, 0.7574], ["Si", 0.6928, 0.4597, 0.8802], ["Si", 0.8666, 0.8903, 0.485], ["O", 0.0776, 0.758, 0.5813], ["O", 0.9536, 0.5138, 0.9347], ["O", 0.7071, 0.5772, 0.5739], ["O", 0.8675, 0.1005, 0.8569], ["Si", 0.0423, 0.5534, 0.7289], ["O", 0.2628, 0.4513, 0.9599], ["O", 0.7865, 0.0132, 0.4894], ["O", 0.1636, 0.4852, 0.4773], ["O", 0.7844, 0.7896, 0.463], ["O", 0.418, 0.9014, 0.8907], ["O", 0.6446, 0.6171, 0.4323], ["O", 0.7974, 0.3659, 0.8975], ["O", 0.8509, 0.752, 0.6014], ["O", 0.1014, 0.091, 0.7024], ["Hf", 0.3446, 0.6461, 0.6899], ["O", 0.5593, 0.8801, 0.5426], ["O", 0.5568, 0.3976, 0.8797], ["O", 0.5538, 0.7503, 0.8452], ["O", 0.8869, 0.0421, 0.6375], ["O", 0.415, 0.071, 0.5487], ["O", 0.0052, 0.1958, 0.5884], ["O", 0.9098, 0.3417, 0.7972], ["O", 0.3028, 0.8274, 0.5428], ["O", 0.1607, 0.5584, 0.877], ["O", 0.8012, 0.7873, 0.8076], ["O", 0.8793, 0.44, 0.6022], ["O", 0.6283, 0.1838, 0.5], ["Si", 0.5635, 0.8924, 0.5916], ["O", 0.6073, 0.7634, 0.6103], ["O", 0.9435, 0.7669, 0.9649], ["Hf", 0.7383, 0.4404, 0.7763], ["O", 0.1094, 0.1383, 0.9852], ["O", 0.926, 0.6051, 0.5457], ["Si", 0.9325, 0.3794, 0.9189], ["O", 0.1186, 0.1079, 0.4326], ["O", 0.1053, 0.6278, 0.9923], ["O", 0.2022, 0.2253, 0.6229], ["O", 0.587, 0.6505, 0.9787], ["O", 0.3367, 0.0669, 0.4802], ["O", 0.6056, 0.1522, 0.8689], ["Si", 0.2695, 0.6618, 0.8882], ["Hf", 0.7329, 0.0579, 0.8933], ["O", 0.4371, 0.6228, 0.7627], ["O", 0.6798, 0.0838, 0.6753], ["O", 0.4129, 0.387, 0.7963], ["Si", 0.1473, 0.8027, 0.7121], ["O", 0.6817, 0.3369, 0.658], ["O", 0.7143, 0.8896, 0.8864], ["Si", 0.7202, 0.6738, 0.6103], ["Si", 0.3996, 0.9424, 0.9367], ["Si", 0.676, 0.0855, 0.4685], ["O", 0.3872, 0.8516, 0.4454], ["O", 0.6896, 0.6381, 0.758], ["O", 0.1526, 0.3675, 0.5512]]}, "structure_after_r2scan": {"lattice_angstrom": [[11.106, 0.0, 0.0], [0.0, 11.106, 0.0], [0.0, 0.0, 32.95]], "sites_fractional": [["Si", 0.0244, 0.9985, 0.4187], ["Ge", 0.2204, 0.218, 0.4253], ["Si", 0.075, 0.5317, 0.4419], ["Ge", 0.2565, 0.7436, 0.4119], ["Si", 0.4753, 0.9453, 0.4209], ["Ge", 0.7361, 0.2167, 0.4174], ["Si", 0.5533, 0.4981, 0.4273], ["Ge", 0.7471, 0.7213, 0.4162], ["Si", 0.1186, 0.3845, 0.3867], ["Ge", 0.3814, 0.1143, 0.3846], ["Si", 0.128, 0.8731, 0.3742], ["Ge", 0.3969, 0.6005, 0.3837], ["Si", 0.6257, 0.3607, 0.378], ["Ge", 0.8865, 0.1144, 0.3787], ["Si", 0.6204, 0.8594, 0.3771], ["Ge", 0.8978, 0.6087, 0.3782], ["Si", 0.004, 0.2538, 0.3394], ["Ge", 0.2511, 0.0047, 0.3363], ["Si", 0.0012, 0.7469, 0.3356], ["Ge", 0.2477, 0.4963, 0.34], ["Si", 0.4969, 0.2447, 0.3379], ["Ge", 0.7446, 0.9971, 0.3376], ["Si", 0.4979, 0.7393, 0.3367], ["Ge", 0.7494, 0.4977, 0.3375], ["Si", 0.1223, 0.125, 0.2949], ["Ge", 0.3778, 0.375, 0.2949], ["Si", 0.1223, 0.625, 0.2949], ["Ge", 0.3778, 0.875, 0.2949], ["Si", 0.6223, 0.125, 0.2949], ["Ge", 0.8778, 0.375, 0.2949], ["Si", 0.6223, 0.625, 0.2949], ["Ge", 0.8778, 0.875, 0.2949], ["Si", 0.0027, 0.0, 0.2528], ["Ge", 0.2472, 0.25, 0.2528], ["Si", 0.0027, 0.5, 0.2528], ["Ge", 0.2472, 0.75, 0.2528], ["Si", 0.5027, 0.0, 0.2528], ["Ge", 0.7472, 0.25, 0.2528], ["Si", 0.5027, 0.5, 0.2528], ["Ge", 0.7472, 0.75, 0.2528], ["Si", 0.1223, 0.375, 0.2107], ["Ge", 0.3778, 0.125, 0.2107], ["Si", 0.1223, 0.875, 0.2107], ["Ge", 0.3778, 0.625, 0.2107], ["Si", 0.6223, 0.375, 0.2107], ["Ge", 0.8778, 0.125, 0.2107], ["Si", 0.6223, 0.875, 0.2107], ["Ge", 0.8778, 0.625, 0.2107], ["Si", 0.0027, 0.25, 0.1685], ["Ge", 0.2472, 0.0, 0.1685], ["Si", 0.0027, 0.75, 0.1685], ["Ge", 0.2472, 0.5, 0.1685], ["Si", 0.5027, 0.25, 0.1685], ["Ge", 0.7472, 0.0, 0.1685], ["Si", 0.5027, 0.75, 0.1685], ["Ge", 0.7472, 0.5, 0.1685], ["Si", 0.1223, 0.125, 0.1264], ["Ge", 0.3778, 0.375, 0.1264], ["Si", 0.1223, 0.625, 0.1264], ["Ge", 0.3778, 0.875, 0.1264], ["Si", 0.6223, 0.125, 0.1264], ["Ge", 0.8778, 0.375, 0.1264], ["Si", 0.6223, 0.625, 0.1264], ["Ge", 0.8778, 0.875, 0.1264], ["Si", 0.9983, 0.0021, 0.0849], ["Ge", 0.2462, 0.2498, 0.0827], ["Si", 0.9986, 0.5, 0.086], ["Ge", 0.2458, 0.7526, 0.0838], ["Si", 0.4964, 0.0043, 0.0825], ["Ge", 0.7459, 0.2577, 0.0833], ["Si", 0.5044, 0.5058, 0.0825], ["Ge", 0.7438, 0.7549, 0.084], ["Si", 0.1111, 0.372, 0.0432], ["Ge", 0.3655, 0.1201, 0.0375], ["Si", 0.104, 0.8664, 0.043], ["Ge", 0.3789, 0.633, 0.0401], ["Si", 0.6791, 0.4342, 0.0451], ["Ge", 0.8811, 0.1332, 0.0434], ["Si", 0.6223, 0.8853, 0.0404], ["Ge", 0.8483, 0.5984, 0.0458], ["Si", 0.013, 0.2336, 0.9982], ["Ge", 0.2075, 0.0118, 0.9995], ["Si", 0.9998, 0.7119, 0.0066], ["Ge", 0.2248, 0.5127, 0.0052], ["Si", 0.4913, 0.1688, 0.9794], ["Ge", 0.7285, 0.0451, 0.001], ["Si", 0.51, 0.7554, 0.999], ["Ge", 0.7098, 0.5468, 0.9671], ["O", 0.125, 0.3904, 0.8166], ["O", 0.6759, 0.2776, 0.7981], ["O", 0.8066, 0.399, 0.7248], ["O", 0.9075, 0.8431, 0.5301], ["O", 0.9434, 0.5692, 0.691], ["O", 0.7333, 0.8726, 0.6735], ["Hf", 0.2338, 0.806, 0.6013], ["Hf", 0.4022, 0.9153, 0.5109], ["Si", 0.7678, 0.7657, 0.767], ["O", 0.6835, 0.5767, 0.9106], ["O", 0.1814, 0.7362, 0.914], ["O", 0.4393, 0.1825, 0.6352], ["O", 0.4236, 0.9171, 0.6109], ["Si", 0.5773, 0.6507, 0.7431], ["O", 0.2408, 0.0587, 0.7635], ["O", 0.4274, 0.1463, 0.8004], ["O", 0.2249, 0.257, 0.4817], ["Hf", 0.5223, 0.2633, 0.8289], ["O", 0.2619, 0.9742, 0.9504], ["Hf", 0.8274, 0.4183, 0.6652], ["O", 0.7347, 0.0469, 0.7591], ["O", 0.0758, 0.4121, 0.7383], ["Hf", 0.6281, 0.9778, 0.7211], ["O", 0.7518, 0.6158, 0.6535], ["O", 0.4392, 0.8234, 0.9632], ["Si", 0.4189, 0.8255, 0.8456], ["O", 0.6327, 0.8091, 0.7488], ["O", 0.2769, 0.3423, 0.878], ["O", 0.0349, 0.3441, 0.8877], ["O", 0.3433, 0.4983, 0.7257], ["O", 0.0514, 0.7939, 0.6745], ["O", 0.9407, 0.2871, 0.9592], ["O", 0.5756, 0.4814, 0.7467], ["O", 0.769, 0.0602, 0.9501], ["O", 0.1949, 0.9696, 0.6214], ["O", 0.8688, 0.7816, 0.7329], ["Hf", 0.8809, 0.7442, 0.6748], ["O", 0.9195, 0.2664, 0.663], ["Hf", 0.605, 0.227, 0.6293], ["O", 0.4652, 0.0088, 0.7375], ["O", 0.214, 0.1462, 0.5509], ["O", 0.529, 0.6718, 0.6969], ["Si", 0.8793, 0.3987, 0.4811], ["O", 0.1283, 0.6668, 0.4352], ["Si", 0.3773, 0.0293, 0.7774], ["O", 0.5291, 0.4384, 0.4707], ["Si", 0.326, 0.1627, 0.517], ["O", 0.4691, 0.2926, 0.9563], ["O", 0.7251, 0.5161, 0.8373], ["O", 0.9953, 0.3135, 0.4902], ["Si", 0.1218, 0.2362, 0.5768], ["O", 0.7865, 0.3352, 0.4516], ["O", 0.5566, 0.985, 0.4612], ["O", 0.0009, 0.0967, 0.775], ["O", 0.9766, 0.9219, 0.4574], ["O", 0.3782, 0.5838, 0.9043], ["Si", 0.8305, 0.5042, 0.5636], ["O", 0.7998, 0.4237, 0.5225], ["O", 0.2765, 0.7989, 0.7077], ["Hf", 0.7194, 0.7338, 0.8636], ["Hf", 0.5713, 0.3313, 0.5203], ["O", 0.3924, 0.914, 0.8074], ["Hf", 0.0126, 0.6716, 0.9184], ["O", 0.4858, 0.0509, 0.9488], ["O", 0.9382, 0.5209, 0.4614], ["O", 0.6193, 0.1667, 0.0032], ["Hf", 0.8416, 0.1456, 0.7955], ["O", 0.1201, 0.6542, 0.7342], ["O", 0.6193, 0.3016, 0.5759], ["Si", 0.15, 0.4032, 0.8648], ["Si", 0.7481, 0.9863, 0.6425], ["O", 0.3006, 0.6708, 0.6346], ["Si", 0.1312, 0.3565, 0.5018], ["Hf", 0.0188, 0.1344, 0.6464], ["Si", 0.105, 0.0389, 0.7462], ["O", 0.308, 0.7282, 0.8463], ["O", 0.0881, 0.8923, 0.7473], ["O", 0.8944, 0.7098, 0.8797], ["Hf", 0.3237, 0.0835, 0.605], ["O", 0.9479, 0.5373, 0.7772], ["O", 0.4049, 0.2837, 0.5252], ["Si", 0.0187, 0.4021, 0.7843], ["O", 0.6597, 0.9802, 0.6025], ["Hf", 0.3895, 0.4109, 0.9179], ["Si", 0.9395, 0.745, 0.5649], ["Si", 0.4342, 0.4931, 0.7645], ["Si", 0.6902, 0.4566, 0.8806], ["Si", 0.8627, 0.884, 0.4857], ["O", 0.0685, 0.7612, 0.5846], ["O", 0.9477, 0.5117, 0.9354], ["O", 0.7026, 0.5745, 0.5736], ["O", 0.8319, 0.0912, 0.8503], ["Si", 0.0209, 0.5489, 0.7322], ["O", 0.2659, 0.444, 0.9597], ["O", 0.7798, 0.0045, 0.4884], ["O", 0.1608, 0.4814, 0.4792], ["O", 0.7874, 0.7778, 0.4647], ["O", 0.407, 0.9063, 0.8883], ["O", 0.6429, 0.6105, 0.4336], ["O", 0.7943, 0.3645, 0.8993], ["O", 0.8371, 0.7565, 0.6029], ["O", 0.0885, 0.0851, 0.7], ["Hf", 0.3545, 0.6481, 0.6909], ["O", 0.5479, 0.8684, 0.5417], ["O", 0.5569, 0.3933, 0.8801], ["O", 0.5464, 0.7576, 0.8447], ["O", 0.8871, 0.0106, 0.6361], ["O", 0.4089, 0.0664, 0.5488], ["O", 0.9933, 0.1817, 0.5842], ["O", 0.9029, 0.3225, 0.7962], ["O", 0.2895, 0.8278, 0.5437], ["O", 0.1549, 0.5488, 0.8748], ["O", 0.7896, 0.8019, 0.8121], ["O", 0.8755, 0.4409, 0.6036], ["O", 0.6244, 0.1777, 0.5012], ["Si", 0.5524, 0.8815, 0.5904], ["O", 0.5938, 0.7536, 0.6101], ["O", 0.9434, 0.7646, 0.9653], ["Hf", 0.7441, 0.4387, 0.7766], ["O", 0.1099, 0.1332, 0.9842], ["O", 0.9219, 0.6095, 0.5474], ["Si", 0.9293, 0.3765, 0.9201], ["O", 0.1126, 0.1039, 0.4341], ["O", 0.1091, 0.6234, 0.9914], ["O", 0.1863, 0.2188, 0.6213], ["O", 0.6072, 0.6615, 0.9811], ["O", 0.3325, 0.0642, 0.4808], ["O", 0.5797, 0.147, 0.8708], ["Si", 0.2634, 0.6531, 0.8853], ["Hf", 0.7132, 0.0542, 0.8931], ["O", 0.4581, 0.6427, 0.7725], ["O", 0.675, 0.0896, 0.6693], ["O", 0.4251, 0.4053, 0.8023], ["Si", 0.1336, 0.7927, 0.716], ["O", 0.6599, 0.363, 0.6581], ["O", 0.6975, 0.8821, 0.8928], ["Si", 0.7109, 0.6708, 0.6102], ["Si", 0.3964, 0.9381, 0.9356], ["Si", 0.6694, 0.0794, 0.4697], ["O", 0.3789, 0.851, 0.4443], ["O", 0.7189, 0.6257, 0.7613], ["O", 0.14, 0.3609, 0.5506]]}, "definitions": "The barrier for holes is the channel's valence edge less the insulator's, and that for electrons is the insulator's conduction edge less the channel's. By our own rule, the glass's valence edge passes over one filled level for every 20 anions, which in oxides usually puts it 0.2 to 0.7 eV under the highest, and with nitrogen can put it further. Its conduction edge passes over up to as many empty levels that are spread over fewer than ten atoms.", "run_times": ["r²SCAN and HSE06 on the channel's crystal in our DFT code (8 atoms): 40 s on 16 vCPUs (AMD EPYC).", "melt, quench and vibrations of the glass with PET-MAD, 6 runs (105 atoms): 2,410 to 2,754 s each on 4 vCPUs (AMD EPYC).", "r²SCAN relaxation of the glass in our DFT code, 6 runs (105 atoms): 123 to 707 s each on 16 vCPUs (AMD EPYC, Intel Xeon).", "levels of the glass in our DFT code, once with HSE06 and twice with dielectric-dependent PBE0, 6 runs (105 atoms): 325 to 522 s each on 16 vCPUs (AMD EPYC).", "melt and quench of the insulator on the channel with PET-MAD, 4 runs (230 atoms): 1,186 to 1,481 s each on 16 vCPUs (AMD EPYC).", "r²SCAN dynamics of the stack in our DFT code, 156 runs (230 atoms): 723 to 3,872 s each on 16 vCPUs (AMD EPYC, Intel Xeon).", "r²SCAN relaxation of the stack in our DFT code, 8 runs (230 atoms): 186 to 333 s each on 16 vCPUs (AMD EPYC)."]}